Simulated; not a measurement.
{"formula": "Zr2Ni2Zn3", "space_group": "C2/m", "property": "electric field gradients and quadrupole couplings", "method": {"name": "r²SCAN", "program": "our DFT code", "known_error": "In our tests on 74 crystals, 83 quadrupole couplings of various elements lay typically 10% from the measured ones, and within 25% four times in five, though small ones can be far off."}, "notes": ["The gradients are for atoms at rest. Vzz is the tensor's principal value of largest size. A coupling is the size of eQVzz/h, for the isotope's tabulated quadrupole moment Q (Stone, IAEA, INDC(NDS)-0833, 2021). A site's number counts its element's sites in the structure's order.", "The gradient at Ni is less sure than the known error says. In our repeats of gradients over 0.3 × 10²¹ V/m² that passed our other checks, our DFT code's and VASP's sizes differed by over a quarter at 17 of 48 sites of Ni and 12 of 44 of Ir, against 4% of all others."], "caution": "Some of these results are doubtful; see the notes after them.", "values": {"sites": {"Zr": {"Vzz_1e21_V_per_m2": -3.86, "asymmetry": 0.8, "isotope": "91Zr", "quadrupole_coupling_size_MHz": 16.4, "highest_NQR_line_MHz": 4.49}, "Ni": {"Vzz_1e21_V_per_m2": 3.92, "asymmetry": 0.53, "isotope": "61Ni", "quadrupole_coupling_size_MHz": 15.3, "highest_NQR_line_MHz": 8.02}, "Zn1": {"Vzz_1e21_V_per_m2": -4.6, "asymmetry": 0.22, "Vzz_axis": "along c", "isotope": "67Zn", "quadrupole_coupling_size_MHz": 13.6, "highest_NQR_line_MHz": 4.03}, "Zn2": {"Vzz_1e21_V_per_m2": 4.12, "asymmetry": 0.58, "Vzz_axis": "at 81° to its shortest bond (to Ni)", "isotope": "67Zn", "quadrupole_coupling_size_MHz": 12.1, "highest_NQR_line_MHz": 3.44}}}, "structure": {"cell": {"a": 9.163, "b": 4.044, "c": 5.977, "beta": 104.18}, "sites": [["Zr", "4i", 0.3803, 0, 0.6449], ["Ni", "4i", 0.1029, 0, 0.6657], ["Zn", "2a", 0, 0, 0], ["Zn", "4i", 0.2929, 0, 0.1235]], "relaxed_in": "r²SCAN", "starting_structure": "a calculated one from the Alexandria database"}, "ground_state": {"method": "r²SCAN", "program": "our DFT code", "energy_above_hull_meV_per_atom": 60, "magnetic_order": "none"}, "notes_on_the_results": {"notes": ["At Zr and Ni, a coarser mesh of k-points may change the gradient by up to a quarter, or by 0.04 × 10²¹ V/m² where it is small.", "The remaining notes are on the crystal's structure and ground state.", "The crystal lies 60 meV per atom above another structure of this formula, one built by analogy with a form of Zr₂Pd₂Zn₃, in space group C2/m too but with its atoms arranged differently."]}, "run_times": {"this_property": ["Our DFT code, r²SCAN single point with electric field gradients, 2 runs (7 atoms): 13 s (1,944 k-points) and 64 s (3,840 k-points) on 16 vCPUs."]}}